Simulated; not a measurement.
{"formula": "Ca2ScMgO", "space_group": "P4/mmm", "property": "relaxed structure and formation energy", "method": {"name": "r²SCAN", "program": "dft", "known_error": "On compounds other than oxides and halides in our tests, it missed measured formation enthalpies by 0.06 eV per atom and volumes by 1.6% on average. Its competing phases and elements may have used any of our builds. Put on one zero, their energies agreed within 0.13 meV per atom in nine of ten, but about one magnetic run in fifty ended in another state."}, "notes": ["A learned potential took the relaxation's first steps, and DFT finished it. No distortion of lower symmetry was looked for, except any that an order of spins or orbitals brings, so the crystal may be unstable against one.", "The hull is built from a list of measured and predicted phases of these elements, in the same method. Most of those were relaxed by a learned potential and then loosely by DFT, which in a few left the potential's cell as it was.", "In our tests the cohesive energies of 22 transition metals missed by 0.4 eV per atom on average, and a compound carries its elements' errors in proportion.", "The states at the Fermi level are averaged over about 0.1 eV.", "The formation energy is relative to fcc Ca, hcp Sc (ferromagnetic in r²SCAN, unlike the real metal; the moments lower that metal by about 40 meV per Sc atom), hcp Mg and O₂ molecules.", "Our list of phases has no other structure of this formula, so none was compared."], "structure": {"cell": {"a": 5.18, "c": 4.225}, "sites": [["Ca", "2e", 0, 0.5, 0.5], ["Sc", "1a", 0, 0, 0], ["Mg", "1c", 0.5, 0.5, 0], ["O", "1b", 0, 0, 0.5]], "relaxed_in": "r²SCAN", "before_relaxation": {"source": "a calculated one from the Alexandria database", "space_group": "P4/mmm", "cell": {"a": 5.218, "c": 4.229}, "sites": [["Ca", "2e", 0, 0.5, 0.5], ["Sc", "1a", 0, 0, 0], ["Mg", "1c", 0.5, 0.5, 0], ["O", "1b", 0, 0, 0.5]]}}, "values": {"formation_energy_eV_per_atom": -1.227, "energy_above_hull_meV_per_atom": 104, "cohesive_energy_eV_per_atom": 3.78, "band_gap_eV": 0.0, "states_at_fermi_level_per_eV_per_atom": 0.45, "unenhanced_sommerfeld_coefficient_mJ_per_K2_per_mol_of_atoms": 1.05, "density_g_per_cm3": 2.42, "volume_Å3_per_atom": 22.67, "magnetic_order": "none", "dimensions_of_bonding": 3, "is_polar": false, "nearest_neighbours_Å": {"Sc–O": 2.11, "Ca–O": 2.59, "Ca–Mg": 3.34}, "neighbours": {"Ca": "2 O at 2.59 Å (180° apart), 4 Sc at 3.34 Å and 4 Mg at 3.34 Å", "Sc": "2 O at 2.11 Å (180° apart), 8 Ca at 3.34 Å and 4 Mg at 3.66 Å", "Mg": "8 Ca at 3.34 Å and 4 Sc at 3.66 Å [cuboctahedron]", "O": "2 Sc at 2.11 Å (180° apart) and 4 Ca at 2.59 Å [OSc₂Ca₄ octahedron, uneven bonds]"}, "shortest_distances_of_other_pairs_Å": {"Ca–Ca": 3.66}, "lowest_mixture_of_other_formulas": [{"formula": "CaSc2O4", "space_group": "Pnma", "share_of_atoms": 0.35, "formation_energy_eV_per_atom": -3.692, "structure_is_from": "the Materials Project"}, {"formula": "CaMg2", "space_group": "P6_3/mmc", "share_of_atoms": 0.3, "formation_energy_eV_per_atom": -0.131, "structure_is_from": "the Materials Project"}, {"formula": "Ca", "share_of_atoms": 0.25}, {"formula": "Sc", "share_of_atoms": 0.1}], "energy_above_that_mixture_meV_per_atom": 104}, "notes_on_the_results": {"notes": ["No lower state came from starting with parallel or opposed spins."]}, "run_times": {"relaxation_and_ground_state": ["The learned potential PET-MAD, first guess at the structure, which DFT may not use (5 atoms): 14 s on 4 vCPUs (AMD EPYC).", "r²SCAN single point, 11 runs: from 4 s (5 atoms, 300 k-points, light settings) to 14 s (10 atoms, 192 k-points, spin-polarised, light settings) on 4 vCPUs, summing to 82 s.", "r²SCAN relaxation (5 atoms, 300 k-points, 5 steps): 13 s on 4 vCPUs (Intel Xeon).", "r²SCAN single point with band energies (5 atoms, 384 k-points, bands at 198 k-points): 14 s on 4 vCPUs (Intel Xeon).", "Together these used 8.2 vCPU-minutes."]}}